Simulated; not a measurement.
{"material": "Hf0.5Zr0.5O2 with Y on 6.25% of the cation sites and Ta on 6.25% of the cation sites, as a (001) film at -2% biaxial strain", "series": ["Hf0.5Zr0.5O2 with 2 Y on cation sites and 2 Ta on cation sites, in a cell of 32 formula units, as a (001) film: the strain changes", "Fluorite oxides with 2 Y on cation sites and 2 Ta on cation sites, in a cell of 32 formula units, as a (001) film at -2% strain: the host changes", "Hf0.5Zr0.5O2 with 2 X on cation sites and 2 Ta on cation sites, in a cell of 32 formula units, as a (001) film at -2% strain: the element X changes"], "method": "Plane-wave PAW DFT in our DFT code, with static nuclei, in a neutral periodic cell of 32 formula units, Hf14Zr14Y2Ta2O64. Structures were searched with the learned potential PET-MAD, which also proposed the steps, and relaxed on r²SCAN+rVV10's forces at the k-point (¼, ¼, ¼). Values in r²SCAN, PBEsol and LDA are each relaxed again in that functional, on its own lattice, and HSE06's are single points on the r²SCAN+rVV10 structures. Energies, gaps and charges are taken on four k-points that include Γ, after a search for lower electronic states, which also tries spin in the main method, and in the others if the gap is narrow. A gap is between the last filled and the first empty level there, a defect's included. The smooth cutoff is centred at 570 eV, or 510 eV in HSE06. The film is a bulk cell with no surfaces, whose plane is held at this strain from the same composition's stress-free polar phase (positive is tensile). It can stretch and shear out of that plane. The polar phase's long axis is a, its polar and spacer layers alternate along b, and its polar axis is c. Space groups are those of the pure oxides. The starting state was tested for a plateau by relaxing its atoms further, towards 0.001 eV/Å, and then its cell if they moved, and any fall of over 0.5 meV per formula unit was kept. The reversed states and any minimum on a route weren't tested so. The cations are in one fixed quasi-random arrangement. Coordinations are Hoppe's effective ones, with their weighted bond lengths. The dopants' and vacancies' sites aren't searched again in the reversed state, so it can differ in energy. Uniform reversal is a climbing elastic band on which the rows of anions along c are held in step, as is the ions' net shift along a and b. The atoms are otherwise free. A barrier is its top over the starting state. That top wasn't tested for a second unstable direction, so a lower way may lie beside it. The polarisation is half the charge that a reversal moves along c, by Berry phases. Those phases, and the images' and the reversed state's energies, are at (¼, ¼, ¼). The steepest slope is the field along c at which the band's own path would run downhill throughout. Nothing is relaxed in a field, so it only estimates the intrinsic coercive field. Real films switch by nuclei and moving walls, at lower fields. The free path holds no atoms, and its barrier depends on the cell's size. It was searched with PET-MAD, on which its way between the saddles rests. The other methods have only the saddle that is highest in the main one.", "known_errors": ["The checks against measurements give mean differences, for r²SCAN+rVV10 unless another method is named. Our marks were set beforehand. A value's is in brackets, and changes between compositions or stresses have to be within 50% of their size, with 80% going the right way.", "The polarisation by the tetragonal route, against spontaneous ones inferred from Y-doped HfO2 films: 12% off on 3 values (mark 20%). This met our marks.", "That polarisation, against √3 times the remanent one of (111) HfO2 films with Ce, Y or Zr: 2.1 times as large on 5 values (mark 20%); the changes are 46% off; 2 of 2 go the right way. This missed our marks. A remanent value counts only the part of a film that is polar and switches.", "The steepest slope of a uniform reversal's energy against its polarisation, on the route where it's least, against the coercive fields along c of (111) HfO2 films with Ce, Y or Zr: 7.7 times as large on 5 values (mark 50%). This missed our marks. Films switch by nuclei and moving walls.", "Barriers have no measured values. Other dopants weren't checked, nor the effects of vacancies or strain.", "VASP's r²SCAN+rVV10 differs by 4% on 22 barriers (of 74 meV per formula unit on average).", "In undoped crystals, on 24 barriers (of 106 meV per formula unit on average), the differences from the RPA are 5% for r²SCAN+rVV10, 7% for r²SCAN, 5% for PBEsol, 9% for LDA and 12% for HSE06.", "The free path is searched twice, the second time harder, and the lower sound one is kept. ", "Our DFT code warns that the Berry phases' mesh is coarse, but 2×2×4 k-points changed 15 polarisations by 0.3% at most.", "Another quasi-random arrangement of the dopants changed 48 uniform barriers by 11% on average, and 37 meV per formula unit at most."], "doubts": ["Some of these results are doubtful; see the notes after them."], "starting_state": {"r²SCAN+rVV10": {"a_b_c_A": [5.15, 4.949, 5.143], "angles_deg": [89.6, 89.9, 90.0], "volume_per_cation_site_A3": 32.77, "by_element": {"Y": {"coordination": 6.8, "bond_A": 2.238, "bader_charge_e": 2.24}, "Hf": {"coordination": 6.8, "bond_A": 2.118, "bader_charge_e": 2.72}, "Zr": {"coordination": 6.8, "bond_A": 2.129, "bader_charge_e": 2.69}, "Ta": {"coordination": 6.7, "bond_A": 2.036, "bader_charge_e": 3.04}, "O": {"coordination": 3.4, "bond_A": 2.119, "bader_charge_e": -1.35}}, "mean_anion_shifts_from_fluorite_A": {"tetragonal_along_a": 0.34, "polar_along_c": 0.3, "antipolar_along_c": 0.296}, "mean_stress_in_the_plane_GPa": -9.9}, "gap_eV": {"r²SCAN+rVV10": 4.2, "HSE06": 5.34}}, "uniform_reversal": {"by the tetragonal structure": {"motion": "The threefold oxygens go back through their fluorite sites, and the same layers end polar.", "barrier_meV_per_formula_unit": {"r²SCAN+rVV10": 53.4, "r²SCAN": 53.8, "PBEsol": 49.5, "LDA": 45.3, "HSE06": 49.5}, "polarisation_uC_per_cm2": {"r²SCAN+rVV10": 59.3, "r²SCAN": 57.6, "PBEsol": 59.5, "LDA": 60.8}, "steepest_slope_as_a_field_there_and_back_MV_per_cm": {"r²SCAN+rVV10": [13.1, 13.3], "r²SCAN": [13.6, 13.3], "PBEsol": [12.8, 12.5], "LDA": [12.2, 12.4]}, "reversed_state's_energy_meV_per_formula_unit": {"r²SCAN+rVV10": -4.6, "r²SCAN": -4.6, "PBEsol": -4.2, "LDA": -4.6}, "r²SCAN+rVV10": {"tetragonal_minimum": "yes", "anions'_mean_travel_against_the_cations_A": 0.596, "effective_charge_of_an_anion_over_that_travel_e": -2.04, "images": {"charge_switched_uC_per_cm2": [0.0, 7.5, 15.1, 23.2, 31.8, 44.3, 58.9, 73.4, 86.1, 95.2, 103.6, 111.3, 118.7], "energy_meV_per_formula_unit": [0.0, 8.7, 28.3, 46.5, 53.4, 44.3, 34.8, 42.5, 50.2, 43.3, 24.5, 4.4, -4.6], "largest_force_left_eV_per_A": 0.03}}, "top": {"r²SCAN+rVV10": {"a_b_c_A": [5.15, 4.949, 5.147], "angles_deg": [89.3, 89.6, 90.0], "volume_per_cation_site_A3": 32.8, "by_element": {"Y": {"coordination": 7.4, "bond_A": 2.273, "bader_charge_e": 2.25}, "Hf": {"coordination": 6.4, "bond_A": 2.109, "bader_charge_e": 2.73}, "Zr": {"coordination": 6.6, "bond_A": 2.132, "bader_charge_e": 2.69}, "Ta": {"coordination": 5.7, "bond_A": 1.996, "bader_charge_e": 3.03}, "O": {"coordination": 3.2, "bond_A": 2.117, "bader_charge_e": -1.35}}, "mean_anion_shifts_from_fluorite_A": {"tetragonal_along_a": 0.275, "polar_along_c": 0.129, "antipolar_along_c": 0.095}, "mean_stress_in_the_plane_GPa": -10.4}, "gap_eV": {"r²SCAN+rVV10": 4.28, "HSE06": 5.43}}}, "with the layers changing roles": {"motion": "The spacer layers turn polar as the polar ones turn into spacers. Halfway is the Pbcn structure, or the tetragonal one where the antipolar shift vanishes.", "barrier_meV_per_formula_unit": {"r²SCAN+rVV10": 56.6, "r²SCAN": 56.2, "PBEsol": 52.1, "LDA": 47.5, "HSE06": 52.1}, "polarisation_uC_per_cm2": {"r²SCAN+rVV10": 59.6, "r²SCAN": 57.9, "PBEsol": 59.8, "LDA": 61.1}, "steepest_slope_as_a_field_there_and_back_MV_per_cm": {"r²SCAN+rVV10": [13.9, 14.1], "r²SCAN": [13.6, 13.4], "PBEsol": [13.5, 13.6], "LDA": [12.8, 13.2]}, "reversed_state's_energy_meV_per_formula_unit": {"r²SCAN+rVV10": -2.4, "r²SCAN": -2.4, "PBEsol": -2.3, "LDA": -2.2}, "antipolar_shift_near_halfway_A": {"r²SCAN+rVV10": 0.01, "r²SCAN": 0.0, "PBEsol": 0.01, "LDA": 0.01}, "r²SCAN+rVV10": {"anions'_mean_travel_against_the_cations_A": 0.599, "effective_charge_of_an_anion_over_that_travel_e": -2.04, "images": {"charge_switched_uC_per_cm2": [0.0, 8.2, 15.8, 23.7, 32.4, 43.3, 56.2, 69.5, 78.9, 86.6, 100.3, 110.4, 119.2], "energy_meV_per_formula_unit": [0.0, 10.8, 31.8, 49.8, 56.5, 49.7, 40.5, 43.1, 50.7, 54.1, 38.4, 10.3, -2.4], "largest_force_left_eV_per_A": 0.04}}, "top": {"r²SCAN+rVV10": {"a_b_c_A": [5.15, 4.949, 5.142], "angles_deg": [89.6, 89.4, 90.0], "volume_per_cation_site_A3": 32.76, "by_element": {"Y": {"coordination": 7.3, "bond_A": 2.266, "bader_charge_e": 2.25}, "Hf": {"coordination": 6.5, "bond_A": 2.115, "bader_charge_e": 2.73}, "Zr": {"coordination": 6.6, "bond_A": 2.128, "bader_charge_e": 2.69}, "Ta": {"coordination": 5.8, "bond_A": 2.001, "bader_charge_e": 3.03}, "O": {"coordination": 3.3, "bond_A": 2.118, "bader_charge_e": -1.35}}, "mean_anion_shifts_from_fluorite_A": {"tetragonal_along_a": 0.274, "polar_along_c": 0.125, "antipolar_along_c": 0.09}, "mean_stress_in_the_plane_GPa": -10.5}, "gap_eV": {"r²SCAN+rVV10": 4.31, "HSE06": 5.46}}}, "across the cation planes": {"motion": "The threefold oxygens go on through a plane of cations, by the Pbcm structure. That moves charge the opposite way to the other two routes.", "barrier_meV_per_formula_unit": {"r²SCAN+rVV10": 126.9, "r²SCAN": 138.2, "PBEsol": 127.7, "LDA": 126.2, "HSE06": 151.9}, "polarisation_uC_per_cm2": {"r²SCAN+rVV10": 66.1, "r²SCAN": 67.1, "PBEsol": 66.2, "LDA": 67.0}, "steepest_slope_as_a_field_there_and_back_MV_per_cm": {"r²SCAN+rVV10": [18.5, 18.7], "r²SCAN": [19.2, 19.4], "PBEsol": [19.3, 19.7], "LDA": [20.5, 21.0]}, "reversed_state's_energy_meV_per_formula_unit": {"r²SCAN+rVV10": -0.1, "r²SCAN": -0.1, "PBEsol": -0.2, "LDA": -0.4}, "r²SCAN+rVV10": {"anions'_mean_travel_against_the_cations_A": 0.687, "effective_charge_of_an_anion_over_that_travel_e": -1.97, "images": {"charge_switched_uC_per_cm2": [0.0, 7.0, 15.0, 24.2, 34.0, 44.0, 53.6, 66.6, 77.4, 86.8, 97.0, 107.1, 116.5, 125.2, 132.1], "energy_meV_per_formula_unit": [0.0, 7.2, 29.6, 63.7, 96.8, 117.2, 123.0, 117.2, 126.9, 120.8, 99.5, 65.4, 30.1, 6.9, -0.1], "largest_force_left_eV_per_A": 0.07}}, "top": {"r²SCAN+rVV10": {"a_b_c_A": [5.15, 4.949, 5.101], "angles_deg": [89.7, 90.2, 90.0], "volume_per_cation_site_A3": 32.5, "by_element": {"Y": {"coordination": 6.6, "bond_A": 2.248, "bader_charge_e": 2.23}, "Hf": {"coordination": 6.4, "bond_A": 2.114, "bader_charge_e": 2.71}, "Zr": {"coordination": 6.2, "bond_A": 2.123, "bader_charge_e": 2.67}, "Ta": {"coordination": 6.0, "bond_A": 2.011, "bader_charge_e": 3.02}, "O": {"coordination": 3.1, "bond_A": 2.106, "bader_charge_e": -1.34}}, "mean_anion_shifts_from_fluorite_A": {"tetragonal_along_a": 0.386, "polar_along_c": 0.693, "antipolar_along_c": 0.684}, "mean_stress_in_the_plane_GPa": -5.4}, "gap_eV": {"r²SCAN+rVV10": 4.06, "HSE06": 5.18}}}}, "easiest_uniform_route": {"r²SCAN+rVV10": "by the tetragonal structure", "r²SCAN": "by the tetragonal structure", "PBEsol": "by the tetragonal structure", "LDA": "by the tetragonal structure", "HSE06": "by the tetragonal structure"}, "lowest_free_path_found": {"search": "PET-MAD relaxed 14 paths, towards 3 reversed states. The one that was kept, by its r²SCAN+rVV10 top, began as the route across the cation planes, taken by single rows of oxygen. It has 7 high summits in PET-MAD, of which r²SCAN+rVV10 refined 1.", "barrier_meV_per_formula_unit": {"r²SCAN+rVV10": 32.9, "r²SCAN": 32.8, "PBEsol": 30.8, "LDA": 34.6, "HSE06": 35.8}, "PET-MAD": {"deepest_well_on_the_way_under_both_polar_states_meV_per_formula_unit": 39}, "r²SCAN+rVV10": {"barrier_eV_per_cell": 1.05, "barrier_over_the_lowest_uniform_one": 0.62, "rows_of_oxygen_at_the_top": {"under a fifth of the way": 4, "on their way": 4, "over four fifths of the way": 0}}, "top": {"r²SCAN+rVV10": {"a_b_c_A": [5.15, 4.949, 5.163], "angles_deg": [92.2, 89.9, 90.0], "volume_per_cation_site_A3": 32.88, "by_element": {"Y": {"coordination": 6.7, "bond_A": 2.235, "bader_charge_e": 2.24}, "Hf": {"coordination": 6.7, "bond_A": 2.116, "bader_charge_e": 2.72}, "Zr": {"coordination": 6.6, "bond_A": 2.125, "bader_charge_e": 2.68}, "Ta": {"coordination": 6.2, "bond_A": 2.015, "bader_charge_e": 3.02}, "O": {"coordination": 3.3, "bond_A": 2.113, "bader_charge_e": -1.35}}, "mean_anion_shifts_from_fluorite_A": {"tetragonal_along_a": 0.339, "polar_along_c": 0.424, "antipolar_along_c": 0.425}, "mean_stress_in_the_plane_GPa": -9.0}, "gap_eV": {"r²SCAN+rVV10": 4.26, "HSE06": 5.39}}}, "changes": {"from": "Hf0.5Zr0.5O2 with Y on 6.25% of the cation sites and Ta on 6.25% of the cation sites, as a (001) film at 0% biaxial strain", "the barrier to uniform reversal by the tetragonal structure, in meV per formula unit": {"r²SCAN+rVV10": 0.6, "r²SCAN": 2.7, "PBEsol": -1.6, "LDA": -4.5, "HSE06": -0.9, "methods_agree_on_the_sign": "no"}, "the barrier to uniform reversal with the layers changing roles, in meV per formula unit": {"r²SCAN+rVV10": 3.7, "r²SCAN": 4.8, "PBEsol": 1.0, "LDA": -2.1, "HSE06": 1.5, "methods_agree_on_the_sign": "no"}, "the barrier to uniform reversal across the cation planes, in meV per formula unit": {"r²SCAN+rVV10": -20.0, "r²SCAN": -21.8, "PBEsol": -22.4, "LDA": -20.6, "HSE06": -26.6, "methods_agree_on_the_sign": "yes"}, "the barrier on the lowest free path found, in meV per formula unit": {"r²SCAN+rVV10": -3.9, "r²SCAN": -4.5, "PBEsol": -2.7, "LDA": -1.3, "HSE06": -3.9, "methods_agree_on_the_sign": "too close to tell"}, "the polarisation that reverses by the tetragonal structure, in μC/cm²": {"r²SCAN+rVV10": 6.4, "r²SCAN": 6.8, "PBEsol": 6.0, "LDA": 5.1, "methods_agree_on_the_sign": "yes"}, "the polarisation that reverses across the cation planes, in μC/cm²": {"r²SCAN+rVV10": -1.5, "r²SCAN": -1.9, "PBEsol": -1.1, "LDA": -0.1, "methods_agree_on_the_sign": "too close to tell"}}, "r²SCAN+rVV10_structure_at_the_top_by_the_tetragonal_structure": {"cell_A": [[10.301, 0.0, 0.0], [0.0, 9.899, 0.0], [0.081, 0.125, 10.293]], "fractional_positions": {"Y": "0.0057 0.0032 0.0169; 0.5070 0.4983 0.5142", "Hf": "0.0082 0.0057 0.5107; 0.9940 0.2438 0.7584; 0.0086 0.5040 0.5129; 0.9942 0.7475 0.2631; 0.2591 0.2487 0.5098; 0.2558 0.7477 0.5086; 0.4940 0.2481 0.2623; 0.4935 0.2431 0.7596; 0.5077 0.5062 0.0079; 0.4943 0.7435 0.2577; 0.7476 0.0027 0.7650; 0.7584 0.2484 0.0095; 0.7588 0.2477 0.5151; 0.7615 0.7546 0.0135", "Zr": "0.9915 0.2489 0.2640; 0.0010 0.5011 0.0128; 0.9911 0.7485 0.7625; 0.2462 0.0052 0.2594; 0.2421 0.0047 0.7582; 0.2589 0.2418 0.0054; 0.2420 0.5028 0.7630; 0.2573 0.7498 0.0123; 0.5091 0.0028 0.0143; 0.5055 0.0017 0.5103; 0.7433 0.0086 0.2624; 0.7407 0.5069 0.2585; 0.7466 0.5028 0.7615; 0.7602 0.7442 0.5083", "Ta": "0.2436 0.5021 0.2586; 0.4901 0.7453 0.7576", "O": "0.1437 0.1390 0.1425; 0.1079 0.1394 0.3898; 0.1426 0.1314 0.6337; 0.1165 0.1417 0.8817; 0.0860 0.3998 0.1699; 0.1646 0.3972 0.4040; 0.0960 0.3840 0.6536; 0.1613 0.3938 0.9150; 0.1513 0.6286 0.1445; 0.1062 0.6377 0.3900; 0.1447 0.6312 0.6369; 0.1017 0.6346 0.8916; 0.1072 0.8780 0.1653; 0.1643 0.8963 0.4153; 0.0880 0.8886 0.6579; 0.1630 0.8845 0.9030; 0.3931 0.1237 0.1413; 0.3559 0.1076 0.3960; 0.3924 0.1194 0.6399; 0.3609 0.1065 0.8920; 0.3285 0.3680 0.1583; 0.4019 0.3540 0.3986; 0.3447 0.3661 0.6537; 0.4134 0.3571 0.9074; 0.3927 0.6127 0.1440; 0.3466 0.6122 0.3834; 0.3917 0.6255 0.6500; 0.3544 0.6124 0.8944; 0.3534 0.8708 0.1443; 0.4133 0.8527 0.4049; 0.3409 0.8632 0.6522; 0.4174 0.8536 0.8981; 0.6406 0.1343 0.1332; 0.6042 0.1324 0.3835; 0.6443 0.1236 0.6333; 0.6088 0.1405 0.8864; 0.5822 0.3931 0.1606; 0.6636 0.3815 0.4019; 0.6035 0.3784 0.6674; 0.6640 0.4022 0.9202; 0.6416 0.6331 0.1278; 0.6128 0.6397 0.3788; 0.6423 0.6380 0.6423; 0.5983 0.6441 0.8809; 0.5976 0.8871 0.1628; 0.6635 0.8947 0.4180; 0.5818 0.8860 0.6720; 0.6614 0.8984 0.9174; 0.8844 0.1276 0.1477; 0.8560 0.1134 0.3969; 0.8951 0.1140 0.6425; 0.8554 0.1227 0.8863; 0.8408 0.3727 0.1474; 0.9144 0.3584 0.4125; 0.8462 0.3623 0.6547; 0.9116 0.3633 0.9006; 0.8954 0.6249 0.1406; 0.8594 0.6102 0.3908; 0.8950 0.6147 0.6410; 0.8504 0.6158 0.8953; 0.8480 0.8685 0.1560; 0.9146 0.8593 0.4077; 0.8343 0.8611 0.6546; 0.9003 0.8629 0.8961"}}, "notes_on_the_results": {"doubts": ["In PET-MAD the free path passes through a structure 39 meV per formula unit below both polar states. The barrier that is given counts from the start, and the climb out of that structure is larger."]}, "run_times": ["tighter r²SCAN+rVV10 relaxations of the phases in our DFT code, 7 runs (96 atoms): 62 to 219 s each on 8 vCPUs (AMD EPYC, AMD EPYC 9755, Intel Xeon 6975P-C).", "one route's r²SCAN+rVV10 relaxations and elastic bands in our DFT code, with starts and steps from PET-MAD, 3 runs (96 atoms): 1,139 to 2,398 s each on 8 vCPUs (AMD EPYC 9755).", "a search for paths with PET-MAD, and its r²SCAN+rVV10 saddles in our DFT code, 2 runs (96 atoms): 1,183 to 1,708 s each on 16 vCPUs (AMD EPYC 9755, Intel Xeon 6975P-C).", "r²SCAN+rVV10 single points in our DFT code, with a search for lower electronic states and Bader charges (96 atoms): 2,741 s on 8 vCPUs (AMD EPYC 9755).", "the phases, bands and saddle relaxed again in r²SCAN, in our DFT code, with steps from PET-MAD (96 atoms): 2,857 s on 8 vCPUs (AMD EPYC 9755).", "tighter r²SCAN relaxations of the phases in our DFT code (96 atoms): 517 s on 8 vCPUs (AMD EPYC 9755).", "r²SCAN single points in our DFT code, with a search for lower electronic states (96 atoms): 990 s on 8 vCPUs (AMD EPYC 9755).", "the phases, bands and saddle relaxed again in PBEsol, in our DFT code, with steps from PET-MAD (96 atoms): 1,800 s on 8 vCPUs (AMD EPYC 9755).", "tighter PBEsol relaxations of the phases in our DFT code (96 atoms): 312 s on 8 vCPUs (AMD EPYC 9755).", "PBEsol single points in our DFT code, with a search for lower electronic states (96 atoms): 291 s on 8 vCPUs (AMD EPYC 9755).", "the phases, bands and saddle relaxed again in LDA, in our DFT code, with steps from PET-MAD (96 atoms): 2,043 s on 8 vCPUs (AMD EPYC 9755).", "tighter LDA relaxations of the phases in our DFT code (96 atoms): 196 s on 8 vCPUs (AMD EPYC 9755).", "LDA single points in our DFT code, with a search for lower electronic states (96 atoms): 200 s on 8 vCPUs (AMD EPYC 9755).", "HSE06 single points in our DFT code, with a search for lower electronic states (96 atoms): 85 s on one H100.", "r²SCAN+rVV10 single points in our DFT code, with a search for lower electronic states and Berry phases (96 atoms): 3,223 s on 8 vCPUs (AMD EPYC 9755).", "r²SCAN single points in our DFT code, with a search for lower electronic states and Berry phases (96 atoms): 2,647 s on 8 vCPUs (AMD EPYC 9755).", "PBEsol single points in our DFT code, with a search for lower electronic states and Berry phases (96 atoms): 811 s on 8 vCPUs (AMD EPYC 9755).", "LDA single points in our DFT code, with a search for lower electronic states and Berry phases (96 atoms): 589 s on 8 vCPUs (AMD EPYC 9755)."]}